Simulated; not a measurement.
{"formula": "La4B6O15", "space_group": "C2/c", "property": "effective masses", "method": {"name": "r²SCAN without spin–orbit coupling or phonons, as the bare bands' conductivity masses, averaged over each edge's carriers at 300 K", "program": "The DFT code and BoltzTraP2 26.3.1"}, "notes": ["A carrier's mass is the harmonic mean over directions.", "The distance to the next band is the least at one k-point, among the states within 0.1 eV of the edge.", "Values are capped at 50 mₑ. A heavier mass is only rough, and the interpolation's noise can make it far too light.", "Coordinates of k are in the reciprocal axes of the conventional cell.", "The remaining notes are on the crystal's structure and ground state.", "The gap in r²SCAN is typically 20 to 30% too narrow, by our tests."], "caution": "Some of these results are doubtful; see the notes after them.", "values": {"electron_mass_mₑ": 5.3, "electron_masses_by_direction_mₑ": {"along a": 3.6, "along b": 3.6, "normal to the ab plane": "over 50"}, "electron_density_of_states_mass_mₑ": 5.1, "effective_density_of_conduction_states_at_300_K_per_cm3": 2.9e+20, "conduction_bottom_at": "Γ", "distance_to_the_next_conduction_band_eV": 0.0, "hole_mass_mₑ": 7.3, "hole_masses_by_direction_mₑ": {"along b": 3.2, "along a": 11, "normal to the ab plane": "over 50"}, "hole_density_of_states_mass_mₑ": 9.2, "effective_density_of_valence_states_at_300_K_per_cm3": 7e+20, "valence_top_at": "zone-boundary point k = (0.5, 0.5, −0.5)", "distance_to_the_next_valence_band_eV": 0.0}, "structure": {"cell": {"a": 12.182, "b": 4.486, "c": 19.777, "beta": 97.54}, "sites": [["La", "8f", 0.1216, 0.2101, 0.0935], ["La", "8f", 0.1416, 0.2121, 0.3035], ["B", "8f", 0.06, 0.282, 0.6943], ["B", "8f", 0.1051, 0.2899, 0.9107], ["B", "8f", 0.1735, 0.1996, 0.4726], ["O", "4e", 0, 0.8452, 0.25], ["O", "8f", 0.0023, 0.1833, 0.6253], ["O", "8f", 0.0585, 0.3985, 0.1955], ["O", "8f", 0.0931, 0.3918, 0.4326], ["O", "8f", 0.1303, 0.1025, 0.972], ["O", "8f", 0.1698, 0.1508, 0.7012], ["O", "8f", 0.1873, 0.2702, 0.8642], ["O", "8f", 0.2091, 0.2864, 0.5461]], "relaxed_in": "r²SCAN", "starting_structure": "a calculated one from the Materials Project"}, "ground_state": {"method": "r²SCAN", "program": "dft", "energy_above_hull_meV_per_atom": 23, "magnetic_order": "none"}, "notes_on_the_results": {"notes": ["Electrons, whose edge lies at Γ: 3.57 mₑ along a, 3.61 along b and 200 normal to the ab plane, with a harmonic mean of 5.34. Their density-of-states mass, with all bands and valleys, is 5.12 mₑ. At the edge's own wavevector, the next band lies 0.01 eV higher. Among the states within 0.1 eV of the edge, that vertical distance falls to zero.", "Holes, whose edge lies at the zone-boundary point k = (0.5, 0.5, −0.5): 3.18 mₑ along b, 10.6 along a and 260 normal to the ab plane, with a harmonic mean of 7.26. Their density-of-states mass, with all bands and valleys, is 9.17 mₑ. At the edge's own wavevector, the next band lies 0.01 eV lower. Among the states within 0.1 eV of the edge, that vertical distance falls to zero."], "on_the_method": {"known_error": "We have no test on bands as narrow as its electrons' and holes', whose masses depend strongly on the functional, and whose real carriers often hop as small polarons."}}, "run_times": {"this_property": ["r²SCAN single point with band energies, 4 runs (50 atoms, 25 k-points): from 20 s (bands at 36 k-points) to 52 s (bands at 320 k-points) on 16 vCPUs, summing to 2.9 min.", "BoltzTraP2, band interpolation and Boltzmann transport (50 atoms, 41 bands, 148 irreducible k-points): 8 s on 4 vCPUs (Intel Xeon).", "Together these used 46 vCPU-minutes."]}}